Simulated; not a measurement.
{"formula": "Ag2Co3F8", "space_group": "C2/m", "property": "effective masses", "method": {"name": "r²SCAN+U without spin–orbit coupling or phonons, as the bare bands' conductivity masses, averaged over each edge's carriers at 300 K", "program": "The DFT code and BoltzTraP2 26.3.1"}, "notes": ["A carrier's mass is the harmonic mean over directions.", "The distance to the next band is the least at one k-point, among the states within 0.1 eV of the edge.", "A density-of-states mass is that of one band with both spins which would hold as many carriers.", "The moments are held in their order, which a real crystal may have lost at 300 K. Another order, even of nearly the same energy, can halve or double a heavy mass.", "Values are capped at 50 mₑ. A heavier mass is only rough, and the interpolation's noise can make it far too light.", "These masses can depend strongly on the U, and with the same U two codes differed by a quarter in one of our tests. Real carriers in such a crystal may hop as small polarons, which are left out.", "The remaining notes are on the crystal's structure and ground state.", "In our tests on five chlorides and bromides, the gap in r²SCAN with a U was up to 1.5 eV too narrow. We have tested no fluoride, whose gap may be several eV too narrow.", "r²SCAN+U can choose the wrong magnetic order, or give one to a crystal that really has none."], "caution": "Some of these results are doubtful; see the notes after them.", "structure": {"cell": {"a": 10.75, "b": 6.272, "c": 5.4, "beta": 93.64}, "sites": [["Ag", "4i", 0.2811, 0, 0.9797], ["Co", "2a", 0, 0, 0], ["Co", "4h", 0, 0.2548, 0.5], ["F", "4i", 0.0975, 0, 0.6758], ["F", "4i", 0.3969, 0, 0.3561], ["F", "8j", 0.0978, 0.226, 0.1914]], "relaxed_in": "r²SCAN+U (U = 2.3 eV on Co)", "starting_structure": "a calculated one from the Alexandria database"}, "values": {"electron_mass_mₑ": 0.56, "electron_masses_by_direction_mₑ": {"at 14° from [101]": 0.51, "across that direction": 0.58}, "electron_density_of_states_mass_mₑ": 0.35, "effective_density_of_conduction_states_at_300_K_per_cm3": 5.1e+18, "conduction_bottom_at": "Γ", "distance_to_the_next_conduction_band_of_its_spin_eV": 4.13, "distance_to_the_conduction_bottom_of_the_other_spin_eV": 0.15, "hole_mass_mₑ": 8.5, "hole_masses_by_direction_mₑ": {"normal to the ab plane": 3.5, "along a": 20, "along b": "over 50"}, "hole_density_of_states_mass_mₑ": 6.2, "effective_density_of_valence_states_at_300_K_per_cm3": 3.9e+20, "valence_top_at": "Γ", "distance_to_the_next_valence_band_of_its_spin_eV": 0.09, "distance_to_the_valence_top_of_the_other_spin_eV": 0.16}, "ground_state": {"method": "r²SCAN+U", "program": "dft", "energy_above_hull_meV_per_atom": 62, "magnetic_order": "ferromagnetic", "kind_of_order_is_decided_in_this_method": false}, "notes_on_the_results": {"notes": ["Holes, whose edge lies at Γ: 3.49 mₑ normal to the ab plane, 20.5 along a and 58 along b, with a harmonic mean of 8.50. Their density-of-states mass, that of one band with both spins which would hold as many carriers as all their valleys do, is 6.20 mₑ. At the edge's own wavevector, the next band of its spin lies 0.32 eV lower. Among the states within 0.1 eV of the edge, that vertical distance falls to about 0.09 eV. The other spin's edge lies about 0.16 eV lower.", "The remaining notes are on the crystal's structure and ground state.", "The magnetic order is undecided, since the lowest states are too close to rank with confidence.", "The gap depends on the order: in r²SCAN+U and on the same k-points, another state, with opposed spins and no net moment, has a gap that is 0.08 eV wider."], "on_the_method": {"known_error": "We have no test on magnets or on bands as narrow as its holes', whose masses depend strongly on the functional and the U, and whose real carriers often hop as small polarons."}}, "run_times": {"this_property": ["r²SCAN+U single point with band energies, 5 runs (13 atoms, 216 k-points, spin-polarised): from 20 s (bands at 86 k-points) to 40 s (bands at 287 k-points) on 16 vCPUs (AMD EPYC), summing to 2.3 min.", "BoltzTraP2, band interpolation and Boltzmann transport (13 atoms, 10 bands, 505 irreducible k-points): 8 s on 4 vCPUs (AMD EPYC).", "Together these used 37 vCPU-minutes."]}}